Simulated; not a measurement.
{"what": "the O 1s and Ti 2p XPS lines at a defect", "defect": "O in place of N", "place": "in the electrode's outer plane at interface 1", "stack": "amorphous Al₂O₃ between TiN(001) electrodes with 5.2 more O per nm²", "series": ["XPS lines: The electrode's outermost N site at interface 1, in a stack of amorphous Al₂O₃ between TiN(001) electrodes with 5.2 more O per nm², by what takes it", "XPS lines: O in place of N, in a stack of amorphous Al₂O₃ between TiN(001) electrodes with 5.2 more O per nm², by its depth"], "model": "The clean cell has 312 atoms and an area of 116 Å², with sides of 10.8 and 10.8 Å. It repeats the electrode and the oxide with no vacuum, so it's a shorted capacitor with two interfaces, whose outer planes of metal are 18.9 Å apart. The electrode is 5 atomic planes of rock-salt TiN(001). It has r²SCAN's lattice. The oxide has 6 O atoms beyond its formula for each interface. So thin a glass lies partly in layers along the electrodes. The learned potential PET-MAD melted the oxide and cooled it over 19 ps to its bulk's density, with springs that kept the electrode whole and the layers from mixing. r²SCAN took the lowest of 3 such stacks, tried 14 local disturbances on it (none of the last round lowered it by over 0.06 eV), and relaxed its atoms and period. It is one model, and a real interface has many structures. A barrier comes from a straight line through the oxide's inner potentials, extended towards the metal, though in a glass they can bend. ", "method": "XPS binding energies by ΔSCF in VASP 6.6.1, with plane waves to 420 eV and PAW potentials, in the meta-GGA r²SCAN, the meta-GGA LAK and the GGA PBEsol, each self-consistent. A binding energy is the total energy with one core electron taken from one atom, less the ground state's, with the atoms held. The valence electrons relax about the hole. The hole is spherical and has no spin, and the other core electrons are frozen, so there are no multiplets, spin–orbit splittings, satellites or widths. The structures were relaxed beforehand in our DFT code's r²SCAN. The runs have the one k-point (¼, ¼, 0), 0.2 eV of Gaussian smearing and no spin. The electron goes to the Fermi level, so the cell stays neutral. The hole's periodic images are removed by this study's own model of a Gaussian charge between grounded plates, with the oxide's calculated optical permittivity. The metal's electrons screen the hole, partly on its own atom, whose gain is counted in the bands within about 1 eV of the Fermi level. Holes are made only in the metal and within about 5.5 Å of it, since in so small a cell a further one and its images can pull the oxide's conduction band down to the Fermi level. The defect has the lowest form that a search found near its site, from starts that were built by rule or proposed by learned potentials. It's named as it was built, and its bonds show what it became. Only a few of the added and near atoms have a hole. Most near ones were picked for a bond to an added atom or for the largest change of their potential in our DFT code, so they aren't typical. The Fermi level sets its charge. Its own images are removed by that model too, with the static permittivity and a charge that is fitted to the far atoms' levels. The PAW files are Al_GW, N, O and Ti_sv. Where mixing didn't settle, a run went on by direct minimisation, and any error from FEXCP is that first try's.", "known_errors": "Against measurements, this study's HSE06 values (r²SCAN's at metals) were off on average by 0.32 eV (28.4%) in 55 shifts of atoms at interfaces or defects (with the right sign in 50 of the 51 of 0.3 eV or more), 0.33 eV (12.1%) in 16 shifts between layers (with the right sign in 16 of the 16 of 0.3 eV or more) and 0.42 eV (42% of a typical shift of 1 eV) in 38 lines counted from another element's or from a metal's Fermi level. Our marks are 25% with nine right signs in ten for each of the first two groups, and 0.5 eV for the third. By those, the first misses. Without GeO₂'s values, whose miss led us to change Ge's PAW file, the first group was 0.29 eV (26.6%) off, and the first misses. 49 more measured values have no calculated one. A measured peak's assignment to a bonding is itself often inferred, and some were measured on another shell, as Ga's and Ge's 3d. Of the shifts in the first two groups, O's 12 were 0.50 eV (32.1%) off. As a test of the frozen core, HSE06's shifts between gas molecules were set against all-electron ΔSCF in PySCF: O 1s was, on average over 15 shifts, 0.02 eV (1%) off; Ti 2p was, in one shift, 0.29 eV (7%) too large. The oxide's binding energies include this model's interface dipole, and are probably too high: against 18 measurements, such stacks' barriers for electrons in our DFT code's HSE06 were 0.8 eV off on average (25%) with oxidised interfaces and 1.3 eV (42%) with stoichiometric ones, mostly too low. In r²SCAN, in two stacks on Ru, a 4 × 4 mesh of k-points lowered the metal's line by 0.12 to 0.13 eV, which can be most of a metal atom's shift, and six of the oxide's by up to 0.06 eV (6% of a shift of 1 eV). In four stacks, twice the area moved eight of the oxide's lines by −0.07 to +0.12 eV. It raised most those whose hole draws part of an electron into the oxide, as happens where the barrier is low. ", "conventions": "A shift is positive where the binding energy is higher, and counts from a layer's mean line in the clean stack: O 1s from that of the amorphous Al₂O₃ and Ti 2p from that of the electrode. A mean line is that of the layer's regular inner atoms, with their mean initial state and the mean screening of up to three of them. In the oxide they are those 3 to 5.5 Å from the metal, which screens them more than it would a thick film, and so unevenly that this zero is uncertain by a few tenths of an eV. A shift's initial-state part is that of the core's Kohn–Sham level in the ground state, and its final-state part is the rest, which comes from how the hole is screened. Each binding energy is calculated as a difference from the same line in a gas, and put on an absolute scale by the measured O 1s at 539.9 eV in H₂O (as given in Huang, J. Chem. Theory Comput., 20, 7990, 2024) and Ti 2p₃/₂ at 465.4 eV in TiCl₄ (as given in Kahk, Faraday Discuss., 236, 364, 2022). A shift uses no measured value. Bader charges are our DFT code's, in r²SCAN, without the hole. Atoms keep their numbers in the clean stack. A depth counts from the plane that divides two layers, which an interface's own atoms can lie on either side of. Added atoms follow the last. A change is an atom's binding energy with the defect, less its own in the clean stack. Places in Å count from the defect's centre, with z across the layers.", "mean_lines_of_the_clean_stack": [{"line": "Ti 2p", "layer": "electrode", "inner_atoms": 13, "of_which_a_hole_counts_in_the_mean": 1, "shift_eV": "the zero", "Ti 2p₃/₂ binding energy from the Fermi level, eV": {"r²SCAN": 455.04, "LAK": 454.91, "PBEsol": 455.49}, "standard_deviation_of_their_initial_state_shifts_in_PBEsol_eV": 0.03}, {"line": "O 1s", "layer": "amorphous Al₂O₃", "inner_atoms": 29, "of_which_a_hole_counts_in_the_mean": 3, "shift_eV": "the zero", "O 1s binding energy from the Fermi level, eV": {"r²SCAN": 530.75, "LAK": 530.79, "PBEsol": 530.82}, "standard_deviation_of_their_initial_state_shifts_in_PBEsol_eV": 0.58, "part of the line that is screening by the other layers, in the continuum model, eV": -0.48}], "the_same_atoms_in_the_clean_stack": [{"atom": "Ti125", "place": "in the electrode's outer plane at interface 1", "bonds_angstrom": {"O255": 1.877, "N122": 2.058, "N121": 2.073, "N91": 2.161, "N114": 2.191, "N113": 2.205}, "bader_charge": 2.07, "Ti 2p shift, eV": {"r²SCAN": 0.94, "LAK": 0.99, "PBEsol": 0.78}, "parts_of_PBEsol's_shift_eV": {"initial_state": 0.58, "final_state": 0.2}, "Ti 2p₃/₂ binding energy from the Fermi level, eV": {"r²SCAN": 455.98, "LAK": 455.9, "PBEsol": 456.26}}, {"atom": "O149", "place": "1.9 Å into the amorphous Al₂O₃ from the electrode's outer plane at interface 1", "bonds_angstrom": {"Ti128": 1.797, "Al165": 1.933, "Al294": 1.953}, "bond_angles_degrees": [92, 128, 135], "bader_charge": -1.39, "O 1s shift, eV": {"r²SCAN": -0.76, "LAK": -0.8, "PBEsol": -0.72}, "parts_of_PBEsol's_shift_eV": {"initial_state": 0.48, "final_state": -1.2}, "O 1s binding energy from the Fermi level, eV": {"r²SCAN": 529.99, "LAK": 529.99, "PBEsol": 530.1}, "its_gain_of_electrons_with_the_hole_in_r²SCAN": 0.0}], "with_the_defect": [{"place": "in the electrode's outer plane at interface 1", "new_bonds_angstrom": {"Ti101–O313": 2.06, "Ti124–O313": 2.25, "Ti125–O313": 2.19, "Ti128–O313": 2.21, "Ti129–O313": 2.21}, "atoms_with_a_hole": [{"atom": "O313", "which": "added", "place": "in the electrode's outer plane at interface 1", "bonds_angstrom": {"Ti101": 2.063, "Ti125": 2.195, "Ti128": 2.211, "Ti129": 2.213, "Ti124": 2.252}, "bader_charge": -1.38, "O 1s shift, eV": {"r²SCAN": -0.15, "LAK": -0.17, "PBEsol": -0.15}, "parts_of_PBEsol's_shift_eV": {"initial_state": 1.61, "final_state": -1.76}, "O 1s binding energy from the Fermi level, eV": {"r²SCAN": 530.6, "LAK": 530.62, "PBEsol": 530.67}}, {"atom": "Ti125", "which": "bonded to the added O", "place": "in the electrode's outer plane at interface 1", "bonds_angstrom": {"O255": 1.869, "N122": 2.048, "N114": 2.048, "N91": 2.152, "O313": 2.195, "N113": 2.206}, "bader_charge": 2.08, "Ti 2p shift, eV": {"r²SCAN": 0.95, "LAK": 0.99, "PBEsol": 0.79}, "parts_of_PBEsol's_shift_eV": {"initial_state": 0.7, "final_state": 0.09}, "Ti 2p₃/₂ binding energy from the Fermi level, eV": {"r²SCAN": 455.98, "LAK": 455.9, "PBEsol": 456.28}, "change_eV": {"r²SCAN": 0.01, "LAK": 0.0, "PBEsol": 0.02}, "parts_of_PBEsol's_change_eV": {"initial_state": 0.12, "final_state": -0.1}}, {"atom": "O149", "which": "3.0 Å from the defect's centre", "place": "1.9 Å into the amorphous Al₂O₃ from the electrode's outer plane at interface 1", "bonds_angstrom": {"Ti128": 1.792, "Al165": 1.93, "Al294": 1.965}, "bond_angles_degrees": [92, 130, 134], "bader_charge": -1.39, "O 1s shift, eV": {"r²SCAN": -0.69, "LAK": -0.72, "PBEsol": -0.65}, "parts_of_PBEsol's_shift_eV": {"initial_state": 0.55, "final_state": -1.2}, "O 1s binding energy from the Fermi level, eV": {"r²SCAN": 530.07, "LAK": 530.07, "PBEsol": 530.18}, "its_gain_of_electrons_with_the_hole_in_r²SCAN": 0.0, "change_eV": {"r²SCAN": 0.08, "LAK": 0.08, "PBEsol": 0.08}, "parts_of_PBEsol's_change_eV": {"initial_state": 0.07, "final_state": 0.01}}], "near_atoms_angstrom": {"O313": [0.0, 0.0, 0.0], "Ti101": [0.02, 0.0, -2.06], "Ti125": [-0.5, 2.13, 0.19], "Ti128": [0.42, -2.15, 0.29], "Ti129": [-2.15, -0.45, 0.23], "Ti124": [2.21, 0.38, 0.21], "N99": [-2.07, -0.41, -1.96], "N98": [0.43, -2.07, -1.98], "N91": [-0.41, 2.08, -1.96], "O233": [2.02, 0.61, 2.0], "N90": [2.09, 0.42, -1.97], "O304": [-2.0, -0.38, 2.14], "N127": [-1.65, -2.48, 0.04], "N122": [-2.48, 1.66, 0.05], "N113": [1.68, 2.49, 0.04], "N120": [2.51, -1.65, 0.08], "O149": [0.37, -2.14, 2.08]}, "PBEsol's initial-state changes of the near atoms' lines, with no hole, eV": {"Ti101 2p": 0.1, "Ti125 2p": 0.12, "Ti128 2p": 0.11, "Ti129 2p": 0.13, "Ti124 2p": 0.06, "N99 1s": 0.05, "N98 1s": 0.04, "N91 1s": 0.05, "O233 1s": 0.04, "N90 1s": 0.05, "O304 1s": 0.08, "N127 1s": 0.02, "N122 1s": 0.03, "N113 1s": -0.01, "N120 1s": 0.01, "O149 1s": 0.07}}], "agreement_of_the_functionals_on_the_changes": {"margin": 0.1, "all methods": {"on_each_atom's_sign": {"agree": 0, "disagree": 0, "too_close_to_tell": 2}, "on_each_pair's_order": {"agree": 0, "disagree": 0, "too_close_to_tell": 1}}, "LAK against r²SCAN": {"on_each_atom's_sign": {"agree": 0, "disagree": 0, "too_close_to_tell": 2}, "on_each_pair's_order": {"agree": 0, "disagree": 0, "too_close_to_tell": 1}, "mean_difference": -0.005, "mean_absolute_difference_as_percent_of_the_mean_size": null, "mean_absolute_difference_in_changes_between_atoms_as_percent_of_their_mean_size": null}, "PBEsol against r²SCAN": {"on_each_atom's_sign": {"agree": 0, "disagree": 0, "too_close_to_tell": 2}, "on_each_pair's_order": {"agree": 0, "disagree": 0, "too_close_to_tell": 1}, "mean_difference": 0.005, "mean_absolute_difference_as_percent_of_the_mean_size": null, "mean_absolute_difference_in_changes_between_atoms_as_percent_of_their_mean_size": null}}, "median minutes for one hole on 32 CPUs, with each functional starting from the last one's orbitals": {"PBEsol": 9.8, "r²SCAN": 7.5, "LAK": 5.5}, "run_times": ["single points of the ground state in VASP, in PBEsol, then r²SCAN, then LAK, 2 runs (312 atoms): 1,322 to 1,713 s each on 32 vCPUs (AMD EPYC).", "single points with a core hole in VASP, in PBEsol, then r²SCAN, then LAK, 9 runs (312 atoms): 965 to 2,006 s each on 32 vCPUs (AMD EPYC, Intel Xeon)."]}